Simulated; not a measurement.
{"formula": "LiGaS2", "space_group": "Pna2_1", "property": "elastic stiffness", "method": {"name": "r²SCAN, from the stresses under strains of about 1% with the atoms relaxed, at 0 K", "program": "dft", "known_error": "In our tests of r²SCAN on semiconductors and insulators without moments, the bulk modulus was typically 6% from the measured one (167 crystals), and the shear modulus 4%, mostly too high (57)."}, "notes": ["The constants are the independent ones, in Voigt's notation, with x along a and y in the plane of a and b.", "The first three moduli are a polycrystal's, as Hill's means of Reuss's and Voigt's bounds, and they give the sound speeds and the Debye temperature. The hydrostatic bulk modulus is a single crystal's, in the limit of zero pressure. The minimum conductivity is Cahill's estimate of what vibrations alone would carry in the same solid fully disordered, at high temperature, and isn't the crystal's.", "An elastically stable crystal can still have unstable vibrations.", "The remaining notes are on the crystal's structure and ground state.", "The gap in r²SCAN is typically 20 to 30% too narrow, by our tests."], "structure": {"cell": {"a": 6.532, "b": 7.87, "c": 6.244}, "sites": [["Li", "4a", 0.0854, 0.1224, 0], ["Ga", "4a", 0.0734, 0.626, 0.0037], ["S", "4a", 0.0663, 0.6163, 0.3699], ["S", "4a", 0.0944, 0.1363, 0.3892]], "relaxed_in": "r²SCAN", "starting_structure": "a measured one from the Crystallography Open Database"}, "values": {"bulk_modulus_GPa": 47.3, "shear_modulus_GPa": 24.2, "young_modulus_GPa": 62.0, "poisson_ratio": 0.28, "elastically_stable": true, "elastic_constants_GPa": {"C11": 84.2, "C12": 37.2, "C13": 25.0, "C22": 70.2, "C23": 27.7, "C33": 92.2, "C44": 24.9, "C55": 19.3, "C66": 27.1}, "density_g_per_cm3": 2.91, "hydrostatic_bulk_modulus_GPa": 47.2, "bulk_modulus_bounds_GPa": [47.2, 47.4], "shear_modulus_bounds_GPa": [23.7, 24.7], "universal_anisotropy_index": 0.22, "bulk_over_shear_modulus": 1.95, "young_moduli_along_x_y_z_GPa": [63.2, 50.5, 79.6], "linear_compressibilities_along_x_y_z_per_TPa": [6.22, 8.32, 6.66], "longitudinal_sound_speed_km_per_s": 5.23, "transverse_sound_speed_km_per_s": 2.88, "mean_sound_speed_km_per_s": 3.21, "debye_temperature_K": 352, "minimum_lattice_thermal_conductivity_W_per_m_K": 0.83}, "measured": ["Measured: density 2.94 g/cm³ (calculated X-ray density)."], "ground_state": {"method": "r²SCAN", "program": "dft", "energy_above_hull_meV_per_atom": 0, "magnetic_order": "none"}, "run_times": {"this_property": ["r²SCAN relaxation in a fixed cell for the elastic constants, 7 runs (16 atoms, 72 k-points): from 10 s (1 step) to 27 s (4 steps) on 16 vCPUs (AMD EPYC), summing to 2.3 min."]}}